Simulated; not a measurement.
{"material": "amorphous Zr₅₃Al₃₆Ta₁₁ oxide", "nominal_atomic_percent": {"Al": 12.52, "O": 65.22, "Ta": 3.83, "Zr": 18.43}, "how_its_cells_were_made": "The learned potential PET-MAD-S 1.6 cooled 6 melts of about 98 atoms (starting temperature 3800 to 3900 K) at 83 to 86 K/ps, with its pressure corrected to DFT's, to 45% of their starting temperature, and then to 300 K in a few ps. VASP, in r²SCAN+rVV10 without spin, then relaxed each glass's atoms and volume at 0 K. Springs kept the hot anions from pairing. So fast a quench leaves more disorder than a real glass has, and the composition may really crystallise or unmix.", "cell": "Number 1 of 6. One cell's values scatter about the glass's.", "atoms_in_the_cell": {"Al": 12, "O": 64, "Ta": 4, "Zr": 18}, "structure": {"method": "A learned potential's quench, last relaxed in r²SCAN+rVV10 by our DFT code.", "cubic_cell_side_angstrom": 10.605, "positions_angstrom": {"Al": [[5.77, 2.26, 5.37], [7.31, 4.53, 8.5], [8.21, 3.45, 5.57], [9.12, 5.74, 6.8], [0.8, 9.85, 2.64], [7.9, 4.25, 0.97], [2.94, 8.23, 1.79], [10.32, 1.21, 9.59], [5.19, 8.24, 6.24], [0.16, 5.04, 0.5], [4.5, 0.25, 8.15], [3.43, 8.1, 8.4]], "O": [[8.66, 0.98, 8.72], [4.1, 3.97, 2.91], [0.25, 5.27, 6.81], [4.09, 7.29, 9.9], [1.78, 3.49, 3.79], [10.06, 9.56, 3.91], [7.03, 9.78, 3.91], [3.77, 1.08, 2.01], [3.88, 9.47, 7.14], [4.18, 3.09, 5.67], [4.98, 1.74, 10.58], [1.67, 8.05, 8.66], [8.93, 1.1, 3.02], [3.74, 0.47, 4.64], [9.67, 6.4, 0.89], [0.28, 2.64, 8.63], [7.66, 1.7, 5.67], [5.5, 1.24, 6.94], [7.06, 2.77, 1.23], [6.39, 6.91, 5.58], [10.05, 3.95, 3.01], [5.63, 4.68, 7.85], [0.86, 5.9, 3.84], [4.55, 8.99, 1.72], [3.6, 6.53, 2.05], [10.17, 9.32, 1.43], [9.05, 5.18, 5.03], [4.53, 8.74, 4.64], [3.42, 5.71, 4.84], [8.43, 4.05, 7.2], [3.87, 9.82, 9.61], [3.4, 1.6, 8.68], [1.78, 7.31, 0.71], [1.1, 1.68, 0.31], [9.33, 7.5, 6.43], [8.24, 6.12, 8.27], [5.75, 1.68, 3.64], [1.31, 0.5, 5.68], [7.33, 5.25, 10.26], [7.54, 8.25, 0.85], [4.37, 4.21, 0.2], [0.91, 1.0, 3.13], [8.41, 7.74, 3.39], [6.58, 7.85, 9.21], [1.31, 8.3, 6.14], [3.01, 4.43, 8.59], [9.56, 3.75, 0.51], [9.21, 1.1, 0.46], [2.01, 9.77, 1.05], [4.25, 7.03, 7.12], [7.6, 5.16, 2.4], [0.46, 10.28, 9.06], [9.15, 10.08, 6.38], [6.62, 9.24, 6.6], [1.63, 3.4, 6.27], [9.57, 8.1, 9.24], [6.63, 10.55, 1.26], [0.87, 5.33, 9.54], [1.7, 4.77, 1.35], [6.79, 2.91, 9.13], [2.12, 8.82, 3.31], [9.9, 2.77, 5.24], [6.2, 10.56, 9.05], [6.52, 3.93, 5.23]], "Ta": [[8.09, 7.08, 9.98], [2.77, 5.25, 3.14], [0.39, 4.35, 4.9], [1.2, 4.09, 8.06]], "Zr": [[0.62, 8.62, 10.41], [2.94, 0.79, 0.15], [2.99, 5.71, 10.48], [5.66, 9.01, 10.56], [0.02, 8.84, 7.43], [7.42, 0.42, 7.26], [9.21, 5.97, 2.96], [7.92, 8.32, 5.26], [10.28, 2.18, 1.92], [2.63, 9.39, 5.23], [5.13, 10.29, 3.29], [8.34, 9.68, 2.3], [2.59, 2.07, 4.96], [5.11, 2.65, 1.89], [9.9, 0.7, 4.84], [4.69, 3.2, 9.07], [7.26, 1.33, 10.34], [5.06, 5.28, 5.98]]}}, "density": {"method": "The volume that VASP's r²SCAN+rVV10 gave after the learned potential's quench.", "known_error": "It was 4% from the measured density (root mean square) in 45 oxide glasses and dense films.", "g_per_cm3": 5.17}, "thermal_conductivity": {"method": "Calculated by the harmonic theory of Allen and Feldman, in r²SCAN+rVV10 without spin, by our plane-wave PAW DFT code. That relaxed the cell's atoms again at its volume, to 0.003 eV/Å, and found its force constants by perturbation theory, at 500 eV and Γ. They were interpolated to 4×4×4 wavevectors, with the long-ranged forces of the Born charges. A mode's diffusivity sums its couplings to the others by the heat flux, and we gave that sum's delta function a Gaussian's standard deviation of 1.3 meV, which is four spacings of the lower half of the modes. The modes have Bose–Einstein statistics, and the structure is frozen at every temperature. Anharmonicity, the long free paths of sound waves, any electrons' heat and a film's interfaces are left out.", "known_error": "It usually reads low, and it failed its check on films. For about 55 bulk oxide glasses at room temperature, it gave a median 0.8 of the measured value, and 0.65 to 1.1 for eight in ten. About a quarter of those were measured as diffusivities, which we multiplied by our own heat capacities. For 19 oxide and nitride films the median was 0.8 too, but that range was 0.5 to 1.6, and it predicted the changes between one laboratory's films no better than assuming none. In–Zn and In–Ga–Zn oxides read 0.45 to 0.75, and no oxide of Hf or Zr could be checked. Other temperatures are nearly unchecked, and the cold values can be much lower still, as Si₃N₄'s was at 100 K.", "at_300_k_w_per_m_k": 0.933, "along_x_y_and_z_at_300_k_w_per_m_k": [0.94, 0.923, 0.937], "by_temperature_w_per_m_k": {"100 K": 0.418, "150 K": 0.609, "200 K": 0.752, "250 K": 0.857, "300 K": 0.933, "400 K": 1.03, "500 K": 1.08, "600 K": 1.12}}, "dielectric_response": {"method": "Perturbation theory in r²SCAN+rVV10 by our DFT code, on a shifted 2×2×2 mesh, with the ions' part from the harmonic modes at Γ. One soft mode can dominate that part in a cell.", "known_error": "These weren't themselves checked against measurements. In 356 oxide cells both constants were a median 2% above those of a method in VASP, whose static constant erred by about 25% against measured oxides. That one was 1.6 to 1.8 times too high for five of nine films with much La or Zr, and only 0.4 to 0.6 of the four highest measured constants, those of Nb₂O₅, SrTa₂O₆, LaLuO₃ and a bismuth borate.", "electronic_dielectric_constant": 4.04, "static_dielectric_constant": 18.1, "mean_born_charges_e": {"Al": 3.03, "O": -2.32, "Ta": 5.59, "Zr": 4.99}}, "run_times": ["r²SCAN+rVV10 relaxation, perturbation theory with a field and Allen–Feldman sums in our DFT code (98 atoms): 459 s on 16 vCPUs (AMD EPYC)."]}